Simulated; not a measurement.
{"formula": "HfZrAs2", "space_group": "P6_3mc", "property": "plasma frequency and Fermi velocity", "method": {"name": "r²SCAN", "program": "The DFT code and BoltzTraP2 26.3.1", "known_error": "In our tests on 28 metals, its plasma frequencies missed the measured ones by 13% in the median and were mostly too high, most of all in the magnets Fe and FeSn, at 1.7 and 2.6 times the measured."}, "notes": ["BoltzTraP2 interpolated the bands from 684 irreducible k-points. The sums over the Fermi surface are at 300 K, without spin–orbit coupling. The plasma frequency is Drude's, unscreened. All electrons are taken to have one mean free path λ, which isn't calculated. Correlations that make electrons heavier are left out."], "structure": {"cell": {"a": 3.812, "c": 12.795}, "sites": [["Hf", "2b", "1/3", "2/3", 0], ["Zr", "2b", "1/3", "2/3", 0.266], ["As", "2a", 0, 0, 0.3852], ["As", "2b", "1/3", "2/3", 0.6308]], "relaxed_in": "r²SCAN", "starting_structure": "a calculated one from the Open Quantum Materials Database"}, "values": {"plasma_frequency_eV": 2.97, "rms_fermi_velocity_1e5_m_per_s": 4.54, "resistivity_times_mean_free_path_1e-16_ohm_m2": 27.8, "lowest_plasma_frequency_eV": 2.28, "highest_plasma_frequency_eV": 3.26, "resistivity_times_mean_free_path_along_best_axis_1e-16_ohm_m2": 23.9, "resistivity_times_mean_free_path_along_worst_axis_1e-16_ohm_m2": 41.1}, "ground_state": {"method": "r²SCAN", "program": "dft", "energy_above_hull_meV_per_atom": 0, "magnetic_order": "none"}, "notes_on_the_results": {"notes": ["The plasma frequency is 3.26 eV in the ab plane and 2.28 along c, with a root mean square of 2.97. On their own k-mesh, these sums have 0.33 states per eV and atom at the Fermi level.", "The resistivity times λ is 23.9 × 10⁻¹⁶ Ω m² in the ab plane and 41.1 along c, with a harmonic mean of 27.8."]}, "run_times": {"this_property": ["r²SCAN single point with band energies, 2 runs (8 atoms, 300 k-points): 19 s (bands at 57 k-points) and 29 s (bands at 132 k-points) on 4 vCPUs (AMD EPYC).", "r²SCAN single point with band energies, 5 runs (8 atoms, 300 k-points): from 19 s (bands at 305 k-points) to 26 s (bands at 320 k-points) on 16 vCPUs (AMD EPYC), summing to 1.9 min.", "BoltzTraP2, band interpolation and Boltzmann transport, 4 runs (8 atoms, 7 bands): from 4 s (132 irreducible k-points) to 7 s (684 irreducible k-points) on 4 vCPUs (AMD EPYC), summing to 21 s.", "Together these used 36 vCPU-minutes."]}}